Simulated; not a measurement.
{"series": "A molecule breaks one of a surface atom's bonds (the etchant: HF; the proton's relay: none; the surface: Ge(111), with one H on each top Ge atom; the site: 1; the atom's end groups at first: F; the kind of bond: one to the solid; the earlier steps' gas: HF)", "what_changes": "the number of earlier steps on that atom", "about": "These values are gathered from the members' own records, and the series may have further members that aren't given here. A pair of members is compared in the methods that have both. The methods disagree on it if two put it in opposite orders, each by more than any stated margin, and it's otherwise too close to tell if one is within that margin. Signs are counted likewise. A percentage is null where the mean size is within the margin. Agreement between methods doesn't show that they're right.", "quantities": [{"quantity": "the barrier from the lowest earlier minimum on the surface to the saddle, in eV"}, {"quantity": "the largest rise on the whole way from the reactants to the products, any desorption included, in eV"}, {"quantity": "the saddle's energy from the gas, in eV"}, {"quantity": "the adsorption energy, in eV", "methods_and_checks": ["Plane-wave PAW DFT on slabs in VASP 6.6.1, with no zero-point terms. A learned potential proposed the structures, r²SCAN+rVV10 converged them, and any other method is a single point on those. Where 17 saddles from the same search were set against experiments, mostly for small molecules on silicon and metals, r²SCAN+rVV10's energy from the gas was off by 0.38 eV on average (70% of their mean size), and too low in 16. Against seven measured activation energies of eliminations from silanes, halodisilanes and germanes in the gas, r²SCAN+rVV10 with zero-point terms was off by 0.18 eV on average (8%), and missed our mark on the changes between like reactions (0.28 eV off, or about 100% of their mean size). On those molecules ωB97M-V (7%) and CCSD(T) (5%) met our marks. The highest step of one atom's removal didn't predict the measured activation energies of eight whole etches of Si and SiO₂, and missed our mark. Three of those, all by halogens or their atoms, had a stage for which no path to a stable product was found, and the other five were off by 0.8 eV on average (about 80%). These checks, and any counts of repeated searches, are from calculations in our DFT code, another code. The quickest 26 of 28 steps that were searched afresh in both codes had the same sort of outcome, though in one a search found only a part of the path. Their r²SCAN+rVV10 barriers and other energies differed by a mean 0.018 eV (under 2%), and by at most 0.05 eV but for two reaction energies (0.13 and 0.28 eV), whose searches probably found different products. The other 2 weren't compared. RPBE has no dispersion term, so can put a state that dispersion binds, as it does a large adsorbed molecule, far too high. The methods' agreement is therefore also counted without it. A value “on a cluster” is a hybrid's on the slab, corrected to the named method on a cluster that is cut from it, and so isn't independent of that hybrid's."], "agreement": {"margin": 0.03, "all methods but RPBE and ωB97M-V on a cluster": {"on_each_pair's_order": {"agree": 0, "disagree": 0, "too_close_to_tell": 3}}, "all methods": {"on_each_pair's_order": {"agree": 0, "disagree": 1, "too_close_to_tell": 2}}, "HSE06-D3(BJ) against r²SCAN+rVV10": {"on_each_pair's_order": {"agree": 0, "disagree": 0, "too_close_to_tell": 3}, "mean_difference": 0.0667, "mean_absolute_difference_as_percent_of_the_mean_size": 14.4}, "rev-vdW-DF2 against r²SCAN+rVV10": {"on_each_pair's_order": {"agree": 0, "disagree": 0, "too_close_to_tell": 3}, "mean_difference": 0.0467, "mean_absolute_difference_as_percent_of_the_mean_size": 10.1}, "RPBE against r²SCAN+rVV10": {"on_each_pair's_order": {"agree": 0, "disagree": 1, "too_close_to_tell": 2}, "mean_difference": 0.307, "mean_absolute_difference_as_percent_of_the_mean_size": 66.2}, "ωB97M-V on a cluster against r²SCAN+rVV10": {"on_each_pair's_order": {"agree": 0, "disagree": 0, "too_close_to_tell": 1}, "mean_difference": 0.055, "mean_absolute_difference_as_percent_of_the_mean_size": 12.1}}}, {"quantity": "the reaction energy, in eV", "methods_and_checks": ["Plane-wave PAW DFT on slabs in VASP 6.6.1, with no zero-point terms. A learned potential proposed the structures, r²SCAN+rVV10 converged them, and any other method is a single point on those. Where 17 saddles from the same search were set against experiments, mostly for small molecules on silicon and metals, r²SCAN+rVV10's energy from the gas was off by 0.38 eV on average (70% of their mean size), and too low in 16. Against seven measured activation energies of eliminations from silanes, halodisilanes and germanes in the gas, r²SCAN+rVV10 with zero-point terms was off by 0.18 eV on average (8%), and missed our mark on the changes between like reactions (0.28 eV off, or about 100% of their mean size). On those molecules ωB97M-V (7%) and CCSD(T) (5%) met our marks. The highest step of one atom's removal didn't predict the measured activation energies of eight whole etches of Si and SiO₂, and missed our mark. Three of those, all by halogens or their atoms, had a stage for which no path to a stable product was found, and the other five were off by 0.8 eV on average (about 80%). These checks, and any counts of repeated searches, are from calculations in our DFT code, another code. The quickest 26 of 28 steps that were searched afresh in both codes had the same sort of outcome, though in one a search found only a part of the path. Their r²SCAN+rVV10 barriers and other energies differed by a mean 0.018 eV (under 2%), and by at most 0.05 eV but for two reaction energies (0.13 and 0.28 eV), whose searches probably found different products. The other 2 weren't compared. RPBE has no dispersion term, so can put a state that dispersion binds, as it does a large adsorbed molecule, far too high. The methods' agreement is therefore also counted without it. A value “on a cluster” is a hybrid's on the slab, corrected to the named method on a cluster that is cut from it, and so isn't independent of that hybrid's."], "agreement": {"margin": 0.03, "all methods but RPBE and ωB97M-V on a cluster": {"on_each_pair's_order": {"agree": 2, "disagree": 0, "too_close_to_tell": 1}}, "all methods": {"on_each_pair's_order": {"agree": 1, "disagree": 1, "too_close_to_tell": 1}}, "HSE06-D3(BJ) against r²SCAN+rVV10": {"on_each_pair's_order": {"agree": 2, "disagree": 0, "too_close_to_tell": 1}, "mean_difference": 0.133, "mean_absolute_difference_as_percent_of_the_mean_size": 72.7}, "rev-vdW-DF2 against r²SCAN+rVV10": {"on_each_pair's_order": {"agree": 2, "disagree": 0, "too_close_to_tell": 1}, "mean_difference": 0.12, "mean_absolute_difference_as_percent_of_the_mean_size": 65.5}, "RPBE against r²SCAN+rVV10": {"on_each_pair's_order": {"agree": 1, "disagree": 1, "too_close_to_tell": 1}, "mean_difference": 0.14, "mean_absolute_difference_as_percent_of_the_mean_size": 232.7}, "ωB97M-V on a cluster against r²SCAN+rVV10": {"on_each_pair's_order": {"agree": 1, "disagree": 0}, "mean_difference": 0.055, "mean_absolute_difference_as_percent_of_the_mean_size": 32.4}}}]}